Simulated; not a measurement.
{"reaction": "ZrEt(NMe2)3 → ZrH(NMe2)3 + C2H4", "what": "β-Hydride elimination from Et in tris(dimethylamido)(ethyl)zirconium, in the gas", "ligands": {"Et": "ethyl", "NMe2": "dimethylamido"}, "about": "Each species is calculated as one uncharged molecule in vacuum, in its lowest form found, whatever its form in a real solid, liquid or vapour. Molecules are chosen to fill series, and some have never been made.", "series": ["β-Hydride elimination from Et in MEt(NMe2)3, in the gas", "β-Hydride elimination from X in Zr(NMe2)3X, in the gas", "β-Hydride elimination from Et in ZrEtZ3, in the gas"], "method": {"program": "The DFT code, in Gaussian basis sets, with all electrons and scalar relativity (X2C).", "structures": "Shapes, conformers and spins were searched with the learned potential OrbMol-v2. The lowest few of each spin were then relaxed in PBE0-D3(BJ), which also gave the harmonic vibrations. That used x2c-TZVPPall on C and H, and the energies' basis on other atoms.", "energies": "Single points on those structures, each with a search for lower electronic states, in x2c-TZVPPall (quadruple zeta from K on) with added diffuse functions, and with no counterpoise correction. Open shells are unrestricted, and so is a singlet where that lowers it. Each species has the spin that is lowest in ωB97M-V, which is the main method. ωB97M(2) is a double hybrid.", "CCSD(T)": "On restricted Hartree–Fock orbitals, in x2c-TZVPPall, plus MP2's change on going to x2c-QZVPPall with added diffuse functions. Hf to Hg instead have cc-pwCVTZ-PP and cc-pwCVQZ-PP, with core potentials. The valence is correlated, with any shells just under it, and the rest is frozen. It isn't extrapolated to a complete basis.", "thermal_terms": "An ideal gas at 1 bar, of rigid rotors with PBE0-D3(BJ)'s unscaled harmonic vibrations. The entropy of modes under about 100 cm⁻¹ is damped by Grimme's formula. Only one conformer counts, so entropies and free energies of floppy molecules are rough. All the methods share these terms, and the spin–orbit shift.", "charges_and_bond_orders": "Intrinsic charges and spin populations come from the DFT code's own form of intrinsic atomic orbitals, and bond orders are Wiberg–Mayer indices in similar orbitals.", "spin_orbit_coupling": "Its shift is that of self-consistent two-component PBE0, in a triple-zeta basis with spin–orbit core potentials on heavy atoms. A light degenerate radical has its first-order lowering instead, and a free F, Cl or Br atom has its hydride's shift plus that lowering (an atom's from the DFT code's built-in PBE atom)."}, "check_against_measurements": "This kind of step is unchecked, as the check had no such case. On 16 measured enthalpies of reductive elimination (of H2, CH4, SiH4 or a halogen, mostly from groups 13 and 14), ωB97M-V is off by a mean of 11 kJ/mol (3.7%), and passes the marks that were set beforehand.", "check_of_the_search": "Of 139 random reactions that were searched again, with 2.5 times the effort and other random starts, 0 of 263 species and 2 of 32 saddles came out over 4 kJ/mol lower. The largest fall in a barrier was 41 kJ/mol (13%). The reaction enthalpies moved by a mean of 0.1 kJ/mol (0.04%). That leaves out 1 whose repeat hadn't ended.", "products_less_reactants": {"enthalpy_at_298_K_kJ_per_mol": {"ωB97M-V": 111.8, "PBE0-D3(BJ)": 128.0, "r²SCAN-D4": 120.1, "ωB97M(2)": 113.3, "CCSD(T)": 110.4}, "agreement": "The 5 values agree on its sign. They span 18 kJ/mol, or 16% of ωB97M-V's.", "its_parts_kJ_per_mol": {"ωB97M-V electronic energy": 127.5, "spin–orbit shift": 0.0, "PBE0-D3(BJ) zero-point energy": -16.5, "heating to 298 K": 0.8}, "PBE0-D3(BJ)_entropy_at_298_K_J_per_mol_K": 142, "ωB97M-V_Gibbs_energy_at_1_bar_kJ_per_mol": {"298 K": 70, "500 K": 39, "700 K": 9}, "D3(BJ)_dispersion's_part_of_PBE0's_value_kJ_per_mol": 14.8}, "barrier": {"path": "One step, in the reactant's spin, in which a hydrogen moves from the ligand's β carbon to the centre, through a four-membered ring. No other mechanism was searched, and one may be faster.", "search": "It's the lowest found in 40 tries with the learned potential OrbMol-v2, refined in PBE0-D3(BJ). Only the potential's own saddle, which lies close by, was followed downhill to both sides.", "check_against_measurements": "This reaction counts as unchecked, as the check had too few cases like it. A check on 9 measured activation energies (of β-hydride elimination from alkyls of B, Al and Ga, and of the decay of SiH4, Si2H6 and GeH4) missed its marks, as only 5 gave a saddle in PBE0. With ωB97M-V added for such saddles, 9 of the same cases give one, and ωB97M-V is off by a mean of 10 kJ/mol (6.3%), and most on Si2H6, whose saddle lies under its products. Its changes between like molecules are 83% off, and too few are clear for a verdict.", "from_the_separate_reactants_to_the_saddle_without_tunnelling": {"enthalpy_at_298_K_kJ_per_mol": {"ωB97M-V": 135.9, "PBE0-D3(BJ)": 136.7, "r²SCAN-D4": 128.9, "ωB97M(2)": 137.9, "CCSD(T)": 135.8}, "agreement": "The 5 values agree on its sign. They span 9 kJ/mol, or 7% of ωB97M-V's.", "its_parts_kJ_per_mol": {"ωB97M-V electronic energy": 149.3, "spin–orbit shift": 0.0, "PBE0-D3(BJ) zero-point energy": -11.4, "heating to 298 K": -2.1}, "PBE0-D3(BJ)_entropy_at_298_K_J_per_mol_K": -16, "ωB97M-V_Gibbs_energy_at_1_bar_kJ_per_mol": {"298 K": 141, "500 K": 143, "700 K": 146}, "D3(BJ)_dispersion's_part_of_PBE0's_value_kJ_per_mol": -2.8}, "saddle_in_PBE0-D3(BJ)": {"imaginary_wavenumber_cm⁻¹": 268, "breaking": [{"bond": "C–H", "length_Å": 1.83, "order": 0.24}, {"bond": "Zr–C", "length_Å": 2.609, "order": 0.26}], "forming": [{"bond": "Zr–H", "length_Å": 1.915, "order": 0.56}], "moving_hydrogen's_intrinsic_charge_e": -0.24, "centre's_intrinsic_charge_e": 1.27, "atoms_Å": "Zr 0.000 0.000 0.000; C -0.101 2.722 -0.119; C 0.898 2.267 -0.928; H -1.041 3.068 -0.529; H 0.107 3.061 0.887; H -1.108 1.412 0.667; H 1.907 2.162 -0.550; H 0.750 2.153 -1.994; C -1.055 -0.049 -2.676; N 0.035 -0.629 -1.941; C 0.948 -1.378 -2.752; H -1.725 0.510 -2.002; H -0.719 0.660 -3.449; H -1.678 -0.809 -3.167; H 1.750 -1.797 -2.140; H 1.412 -0.759 -3.535; H 0.448 -2.216 -3.259; C 1.726 -0.817 2.514; N 1.651 -0.339 1.160; C 2.946 -0.264 0.533; H 0.731 -0.894 2.953; H 2.323 -0.147 3.150; H 2.189 -1.814 2.570; H 3.607 0.464 1.028; H 2.862 0.040 -0.517; H 3.465 -1.234 0.544; C -2.034 -1.012 2.099; N -1.451 -1.232 0.800; C -2.156 -2.271 0.093; H -1.530 -0.199 2.627; H -1.967 -1.912 2.729; H -3.099 -0.742 2.030; H -3.219 -2.022 -0.051; H -2.125 -3.222 0.646; H -1.711 -2.442 -0.888"}}, "rates": {"method": "Transition-state theory for this one path, with no tunnelling or recrossing. It's capped where the step or its reverse would outrun the collisions of hard spheres 5 Å across. It's the forward rate alone, in the high-pressure limit, so a small molecule at a reactor's pressure can be far slower, and a surface far faster. The rates aren't checked against measurements, and an error of 10 kJ/mol changes one 8-fold at 300 °C. The methods share their entropies, whose error can be tenfold too, and isn't in the spread.", "200 °C": {"log10_of_the_rate_per_s": {"ωB97M-V": -2.8, "PBE0-D3(BJ)": -2.9, "r²SCAN-D4": -2.0, "ωB97M(2)": -3.0, "CCSD(T)": -2.8}, "spread_across_methods_in_powers_of_ten": 1.0, "in_ωB97M-V": {"set_by": "the saddle", "ΔH_kJ_per_mol": 135, "log10_of_the_prefactor_of_exp(−ΔH/RT)_per_s": 12.1}}, "300 °C": {"log10_of_the_rate_per_s": {"ωB97M-V": -0.1, "PBE0-D3(BJ)": -0.2, "r²SCAN-D4": 0.6, "ωB97M(2)": -0.3, "CCSD(T)": -0.1}, "spread_across_methods_in_powers_of_ten": 0.8, "in_ωB97M-V": {"set_by": "the saddle", "ΔH_kJ_per_mol": 135, "log10_of_the_prefactor_of_exp(−ΔH/RT)_per_s": 12.2}}, "400 °C": {"log10_of_the_rate_per_s": {"ωB97M-V": 1.8, "PBE0-D3(BJ)": 1.8, "r²SCAN-D4": 2.4, "ωB97M(2)": 1.7, "CCSD(T)": 1.9}, "spread_across_methods_in_powers_of_ten": 0.7, "in_ωB97M-V": {"set_by": "the saddle", "ΔH_kJ_per_mol": 135, "log10_of_the_prefactor_of_exp(−ΔH/RT)_per_s": 12.3}}}, "species": [{"species": "ZrEt(NMe2)3", "name": "tris(dimethylamido)(ethyl)zirconium", "formula": "C8H23N3Zr", "spin": "singlet", "starts_relaxed": {"by the learned potential": 32, "by DFT, until clearly higher": 1}, "in_PBE0-D3(BJ)": {"bonds_to_the_centre": [{"ligand": "Et", "count": 1, "distances_Å": {"Zr–C": 2.265}, "bond_order": 0.78, "relaxed_force_constant_N_per_m": 161, "ligand's_intrinsic_charge_e": -0.43}, {"ligand": "NMe2", "count": 3, "distances_Å": {"Zr–N": 2.036}, "bond_order": 1.0, "relaxed_force_constant_N_per_m": 287, "ligand's_intrinsic_charge_e": -0.31}], "angles_degrees": {"C–Zr–N": [105, 107], "N–Zr–N": [113]}, "centre's_charge_e": {"intrinsic": 1.35, "Bader": 2.32}, "dipole_moment_D": 1.46, "highest_filled_level_eV": -5.84, "orbital_gap_eV": 5.52, "zero_point_energy_kJ_per_mol": 806.1, "entropy_at_298_K_J_per_mol_K": 603, "strongest_harmonic_infrared_bands_[cm⁻¹,km/mol]": [[554, 154], [980, 366], [1292, 165], [2967, 624], [3006, 330]], "atoms_Å": "Zr 0.000 0.000 0.000; C -0.474 3.014 1.083; C -0.122 2.253 -0.193; H -1.472 2.751 1.445; H -0.465 4.103 0.954; H 0.226 2.788 1.894; H 0.855 2.589 -0.570; H -0.839 2.503 -0.988; C -0.781 -0.377 -2.796; N 0.314 -0.661 -1.900; C 1.424 -1.292 -2.557; H -1.602 0.125 -2.267; H -0.480 0.290 -3.616; H -1.198 -1.290 -3.245; H 2.232 -1.486 -1.848; H 1.830 -0.668 -3.367; H 1.139 -2.256 -3.005; C 1.707 -0.866 2.566; N 1.582 -0.328 1.240; C 2.838 0.140 0.707; H 0.739 -1.211 2.936; H 2.092 -0.120 3.277; H 2.395 -1.723 2.594; H 3.280 0.934 1.325; H 2.705 0.561 -0.299; H 3.579 -0.668 0.622; C -2.022 -0.185 2.134; N -1.781 -0.613 0.777; C -2.878 -1.364 0.231; H -1.178 0.404 2.516; H -2.158 -1.036 2.817; H -2.913 0.452 2.214; H -3.809 -0.779 0.217; H -3.078 -2.274 0.815; H -2.661 -1.674 -0.793"}}, {"species": "ZrH(NMe2)3", "name": "tris(dimethylamido)hydridozirconium", "formula": "C6H19N3Zr", "spin": "singlet", "starts_relaxed": {"by the learned potential": 32, "by DFT, until clearly higher": 1}, "in_PBE0-D3(BJ)": {"bonds_to_the_centre": [{"ligand": "H", "count": 1, "distances_Å": {"Zr–H": 1.895}, "bond_order": 0.79, "relaxed_force_constant_N_per_m": 138, "ligand's_intrinsic_charge_e": -0.39}, {"ligand": "NMe2", "count": 3, "distances_Å": {"Zr–N": 2.027}, "bond_order": 1.02, "relaxed_force_constant_N_per_m": 295, "ligand's_intrinsic_charge_e": -0.29}], "angles_degrees": {"H–Zr–N": [106], "N–Zr–N": [112]}, "centre's_charge_e": {"intrinsic": 1.26, "Bader": 2.29}, "dipole_moment_D": 2.25, "highest_filled_level_eV": -6.14, "orbital_gap_eV": 5.85, "zero_point_energy_kJ_per_mol": 655.4, "entropy_at_298_K_J_per_mol_K": 526, "strongest_harmonic_infrared_bands_[cm⁻¹,km/mol]": [[569, 270], [977, 373], [1570, 390], [2975, 400], [3013, 220]], "atoms_Å": "Zr 0.000 0.000 0.000; H -0.863 1.528 0.715; C 2.307 0.730 -2.099; N 0.935 0.617 -1.690; C 0.005 1.064 -2.700; H 2.513 0.130 -2.997; H 2.577 1.770 -2.335; H 2.974 0.381 -1.309; H 0.076 0.467 -3.621; H -1.031 0.986 -2.342; H 0.164 2.116 -2.969; C 1.421 -1.821 2.222; N 1.306 -0.637 1.416; C 2.342 0.332 1.683; H 1.364 -1.590 3.295; H 2.378 -2.335 2.051; H 0.622 -2.526 1.987; H 2.207 1.232 1.068; H 3.345 -0.063 1.465; H 2.333 0.666 2.729; C -1.991 -1.968 -1.564; N -1.457 -1.359 -0.378; C -2.120 -1.797 0.829; H -3.058 -1.741 -1.695; H -1.894 -3.063 -1.536; H -1.461 -1.614 -2.451; H -1.702 -1.291 1.711; H -3.193 -1.565 0.816; H -2.011 -2.878 0.992"}}, {"species": "C2H4", "name": "ethylene", "formula": "C2H4", "smiles": "C=C", "spin": "singlet"}], "run_times": ["search over shapes, conformers and spins, with the learned potential OrbMol-v2, 3 runs (6 to 35 atoms): 14 to 337 s each on 4 vCPUs (AMD EPYC).", "PBE0-D3(BJ) relaxations and vibrations, in the DFT code, 2 runs (29 to 35 atoms): 137 to 230 s each on 16 vCPUs (AMD EPYC).", "single points in four functionals, with PBE0's charges and bond orders, in the DFT code, 3 runs (29 to 35 atoms): 139 to 270 s each on 16 vCPUs (AMD EPYC).", "PBE0-D3(BJ) relaxations and vibrations, in the DFT code (6 atoms): 10 s on 4 vCPUs (AMD EPYC).", "single points in four functionals, with PBE0's charges and bond orders, in the DFT code (6 atoms): 17 s on 4 vCPUs (AMD EPYC).", "PBE0 single points without and with spin–orbit coupling, in the DFT code, 2 runs (35 atoms): 16 to 37 s each on 16 vCPUs (AMD EPYC).", "CCSD(T) in a triple-zeta basis, and MP2 in a quadruple-zeta one, in the DFT code, 3 runs (29 to 35 atoms): 46 to 75 s each on one H200.", "PBE0 single points without and with spin–orbit coupling, in the DFT code (29 atoms): 17 s on 8 vCPUs (AMD EPYC).", "PBE0 single points without and with spin–orbit coupling, in the DFT code (6 atoms): 3 s on 4 vCPUs (AMD EPYC).", "CCSD(T) in a triple-zeta basis, and MP2 in a quadruple-zeta one, in the DFT code (6 atoms): 5 s on 4 vCPUs (AMD EPYC).", "search for the saddle point, with the learned potential OrbMol-v2 (35 atoms): 1,444 s on 4 vCPUs (AMD EPYC).", "PBE0-D3(BJ) saddle search and vibrations, in the DFT code (35 atoms): 308 s on 16 vCPUs (AMD EPYC)."]}